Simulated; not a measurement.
{"material": "amorphous Nb₀.₇Ti₀.₃O₂.₃₅ on 4H-SiC", "family": "amorphous insulators on GaN and silicon carbide", "design": {"channel": "4H-SiC", "host": "Nb", "guest": "Ti", "share": 0.3, "nitrogen": 0}, "what": "one periodic stack of amorphous Nb₀.₇Ti₀.₃O₂.₃₅ and 4H-SiC(0001), with two interfaces", "formula": "Nb20Ti8C120H24O78Si120", "method": "Quenched from the melt with the learned potential PET-MAD, and partly relaxed in r²SCAN with the channel's inner planes held. The barriers use this stack's line-up, HSE06 edges for the channel, and dielectric-dependent PBE0 edges for the vibrating glass. The channel is two mirrored halves, whose backs are capped with hydrogen and face each other across a gap.", "check_against_measurements": {"summary": "Barriers for holes were compared with 18 photoemission values from three groups, mostly of simple oxides on GaN. A change of insulator within one group's values was 0.63 eV off, against 1.03 eV for predicting no change, but among the metal oxides alone it was hardly better than predicting no change. Barriers for electrons failed the same check (1.6 eV off, no better than no change), and oxynitrides, the interface's own dipole and the other properties are unchecked.", "properties": {"barrier for holes": {"bar": "missed, with an error in a change of 0.63 eV, where 0.5 was allowed and predicting no change gives 1.03", "least_change_taken_as_resolved": "0.65 eV"}}, "failed": {"barrier for electrons": "an error in a change of 1.63 eV, against a bar of 0.50 and 1.60 for predicting no change"}}, "known_limit": "Against 12 measured cases on GaN and SiC, ten of this method's conduction edges were within about 0.8 eV, as often high as low. MgO's was about 3 eV too low, and that of an oxide of Al and Ti 1.5 eV too high. So a change in the barrier for electrons between insulators was no better than predicting none.", "caveats": ["By our own rule, a cell is partly crystallised if its cations' strongest Bragg peak is over half a perfect crystal's. Glassy ones have 0.15 to 0.4 of it, and some lie between.", "The hybrid's gaps of these glasses can miss those of real films by about 2 eV either way. Silica's is 9.9 eV against a measured 8.9 (Afanas'ev and Stesmans, 2000), and MgO's barriers on GaN are 2.3 eV for holes and 0.1 for electrons, against a measured 1.2 and 2.8 (Supardan and colleagues, 2019)."], "quench_ps": 13.8, "partly_crystallised": false, "strongest_bragg_peak_of_the_cations": 0.288, "barriers_ev": {"electrons": -0.685, "holes": 2.861}, "r2scan_gap_at_one_k_point_ev": 1.429, "largest_force_left_ev_angstrom": 0.23, "structure_from_learned_potential": {"lattice_angstrom": [[9.228, 5.328, 0.0], [-9.228, 5.328, 0.0], [0.0, 0.0, 45.739]], "sites_fractional": [["Si", 0.9999, 0.5, 0.5989], ["Si", 0.1664, 0.8368, 0.6], ["Si", 0.9991, 0.0051, 0.5976], ["Si", 0.1639, 0.3369, 0.6005], ["Si", 0.3379, 0.6692, 0.5987], ["Si", 0.3314, 0.1694, 0.5983], ["Si", 0.5008, 0.5051, 0.5981], ["Si", 0.6684, 0.8402, 0.5975], ["Si", 0.4958, 0.0017, 0.5998], ["Si", 0.6667, 0.3372, 0.5985], ["Si", 0.8373, 0.6724, 0.6004], ["Si", 0.8359, 0.1689, 0.5999], ["C", 0.1687, 0.6699, 0.5865], ["C", 0.3316, 0.0026, 0.5854], ["C", 0.1677, 0.1711, 0.5853], ["C", 0.3338, 0.5019, 0.5852], ["C", 0.5003, 0.8383, 0.5848], ["C", 0.4996, 0.3364, 0.585], ["C", 0.6692, 0.6711, 0.5859], ["C", 0.8328, 0.0039, 0.584], ["C", 0.666, 0.1682, 0.5869], ["C", 0.8334, 0.5037, 0.5858], ["C", 0.0014, 0.8365, 0.5855], ["C", 0.9982, 0.3343, 0.5845], ["Si", 0.1671, 0.6671, 0.5446], ["Si", 0.3327, 0.0002, 0.5442], ["Si", 0.1669, 0.1678, 0.5442], ["Si", 0.3329, 0.4999, 0.5442], ["Si", 0.4999, 0.8344, 0.5439], ["Si", 0.4996, 0.3337, 0.5439], ["Si", 0.6674, 0.6674, 0.5443], ["Si", 0.8333, 0.0011, 0.5436], ["Si", 0.6667, 0.1668, 0.5447], ["Si", 0.8332, 0.5006, 0.5444], ["Si", 0.0002, 0.8335, 0.5443], ["Si", 0.9996, 0.3331, 0.5442], ["C", 0.1667, 0.5, 0.5305], ["C", 0.3333, 0.8333, 0.5305], ["C", 0.1667, 1.0, 0.5305], ["C", 0.3333, 0.3333, 0.5305], ["C", 0.5, 0.6667, 0.5305], ["C", 0.5, 0.1667, 0.5305], ["C", 0.6667, 0.5, 0.5305], ["C", 0.8333, 0.8333, 0.5305], ["C", 0.6667, 1.0, 0.5305], ["C", 0.8333, 0.3333, 0.5305], ["C", 0.0, 0.6667, 0.5305], ["C", 0.0, 0.1667, 0.5305], ["Si", 0.1667, 0.5, 0.489], ["Si", 0.3333, 0.8333, 0.489], ["Si", 0.1667, 1.0, 0.489], ["Si", 0.3333, 0.3333, 0.489], ["Si", 0.5, 0.6667, 0.489], ["Si", 0.5, 0.1667, 0.489], ["Si", 0.6667, 0.5, 0.489], ["Si", 0.8333, 0.8333, 0.489], ["Si", 0.6667, 1.0, 0.489], ["Si", 0.8333, 0.3333, 0.489], ["Si", 0.0, 0.6667, 0.489], ["Si", 0.0, 0.1667, 0.489], ["C", 0.1667, 0.6667, 0.4753], ["C", 0.3333, 0.0, 0.4753], ["C", 0.1667, 0.1667, 0.4753], ["C", 0.3333, 0.5, 0.4753], ["C", 0.5, 0.8333, 0.4753], ["C", 0.5, 0.3333, 0.4753], ["C", 0.6667, 0.6667, 0.4753], ["C", 0.8333, 0.0, 0.4753], ["C", 0.6667, 0.1667, 0.4753], ["C", 0.8333, 0.5, 0.4753], ["C", 0.0, 0.8333, 0.4753], ["C", 0.0, 0.3333, 0.4753], ["Si", 0.1667, 0.6667, 0.434], ["Si", 0.3333, 0.0, 0.434], ["Si", 0.1667, 0.1667, 0.434], ["Si", 0.3333, 0.5, 0.434], ["Si", 0.5, 0.8333, 0.434], ["Si", 0.5, 0.3333, 0.434], ["Si", 0.6667, 0.6667, 0.434], ["Si", 0.8333, 0.0, 0.434], ["Si", 0.6667, 0.1667, 0.434], ["Si", 0.8333, 0.5, 0.434], ["Si", 0.0, 0.8333, 0.434], ["Si", 0.0, 0.3333, 0.434], ["C", 1.0, 0.5, 0.4204], ["C", 0.1667, 0.8333, 0.4204], ["C", 0.0, 0.0, 0.4204], ["C", 0.1667, 0.3333, 0.4204], ["C", 0.3333, 0.6667, 0.4204], ["C", 0.3333, 0.1667, 0.4204], ["C", 0.5, 0.5, 0.4204], ["C", 0.6667, 0.8333, 0.4204], ["C", 0.5, 1.0, 0.4204], ["C", 0.6667, 0.3333, 0.4204], ["C", 0.8333, 0.6667, 0.4204], ["C", 0.8333, 0.1667, 0.4204], ["Si", 1.0, 0.5, 0.379], ["Si", 0.1667, 0.8333, 0.379], ["Si", 0.0, 0.0, 0.379], ["Si", 0.1667, 0.3333, 0.379], ["Si", 0.3333, 0.6667, 0.379], ["Si", 0.3333, 0.1667, 0.379], ["Si", 0.5, 0.5, 0.379], ["Si", 0.6667, 0.8333, 0.379], ["Si", 0.5, 1.0, 0.379], ["Si", 0.6667, 0.3333, 0.379], ["Si", 0.8333, 0.6667, 0.379], ["Si", 0.8333, 0.1667, 0.379], ["C", 0.1667, 0.6667, 0.3652], ["C", 0.3333, 0.0, 0.3652], ["C", 0.1667, 0.1667, 0.3652], ["C", 0.3333, 0.5, 0.3652], ["C", 0.5, 0.8333, 0.3652], ["C", 0.5, 0.3333, 0.3652], ["C", 0.6667, 0.6667, 0.3652], ["C", 0.8333, 0.0, 0.3652], ["C", 0.6667, 0.1667, 0.3652], ["C", 0.8333, 0.5, 0.3652], ["C", 0.0, 0.8333, 0.3652], ["C", 0.0, 0.3333, 0.3652], ["H", 0.1667, 0.6667, 0.3418], ["H", 0.3333, 0.0, 0.3418], ["H", 0.1667, 0.1667, 0.3418], ["H", 0.3333, 0.5, 0.3418], ["H", 0.5, 0.8333, 0.3418], ["H", 0.5, 0.3333, 0.3418], ["H", 0.6667, 0.6667, 0.3418], ["H", 0.8333, 0.0, 0.3418], ["H", 0.6667, 0.1667, 0.3418], ["H", 0.8333, 0.5, 0.3418], ["H", 0.0, 0.8333, 0.3418], ["H", 0.0, 0.3333, 0.3418], ["Si", 0.0011, 0.4992, 0.9998], ["Si", 0.168, 0.8343, 0.0001], ["Si", 0.9964, 0.9988, 0.0], ["Si", 0.1677, 0.3385, 0.0003], ["Si", 0.3387, 0.6699, 1.0], ["Si", 0.3323, 0.1679, 0.9998], ["Si", 0.5037, 0.5038, 0.0003], ["Si", 0.6692, 0.8349, 0.0012], ["Si", 0.5008, 0.999, 0.9997], ["Si", 0.6717, 0.3382, 0.9985], ["Si", 0.8337, 0.6671, 0.0003], ["Si", 0.8361, 0.1663, 0.9996], ["C", 0.1686, 0.6665, 0.0131], ["C", 0.3347, 0.0017, 0.0134], ["C", 0.1653, 0.168, 0.0132], ["C", 0.3363, 0.5021, 0.0139], ["C", 0.5027, 0.8351, 0.0146], ["C", 0.5021, 0.3345, 0.0127], ["C", 0.6692, 0.6687, 0.0146], ["C", 0.8332, 0.0011, 0.0147], ["C", 0.6685, 0.1687, 0.0122], ["C", 0.8365, 0.5023, 0.0139], ["C", 0.001, 0.834, 0.0135], ["C", 0.9996, 0.3338, 0.0141], ["Si", 0.1668, 0.6664, 0.0547], ["Si", 0.3336, 0.0003, 0.0548], ["Si", 0.1662, 0.1669, 0.0547], ["Si", 0.334, 0.5005, 0.055], ["Si", 0.5005, 0.8336, 0.0553], ["Si", 0.5006, 0.3335, 0.0545], ["Si", 0.6672, 0.667, 0.0553], ["Si", 0.8332, 0.0003, 0.0553], ["Si", 0.667, 0.1672, 0.0543], ["Si", 0.8339, 0.5003, 0.0549], ["Si", 0.0, 0.8333, 0.0549], ["Si", 0.9996, 0.3333, 0.0551], ["C", 0.1667, 0.5, 0.0687], ["C", 0.3333, 0.8333, 0.0687], ["C", 0.1667, 1.0, 0.0687], ["C", 0.3333, 0.3333, 0.0687], ["C", 0.5, 0.6667, 0.0687], ["C", 0.5, 0.1667, 0.0687], ["C", 0.6667, 0.5, 0.0687], ["C", 0.8333, 0.8333, 0.0687], ["C", 0.6667, 1.0, 0.0687], ["C", 0.8333, 0.3333, 0.0687], ["C", 0.0, 0.6667, 0.0687], ["C", 0.0, 0.1667, 0.0687], ["Si", 0.1667, 0.5, 0.1101], ["Si", 0.3333, 0.8333, 0.1101], ["Si", 0.1667, 1.0, 0.1101], ["Si", 0.3333, 0.3333, 0.1101], ["Si", 0.5, 0.6667, 0.1101], ["Si", 0.5, 0.1667, 0.1101], ["Si", 0.6667, 0.5, 0.1101], ["Si", 0.8333, 0.8333, 0.1101], ["Si", 0.6667, 1.0, 0.1101], ["Si", 0.8333, 0.3333, 0.1101], ["Si", 0.0, 0.6667, 0.1101], ["Si", 0.0, 0.1667, 0.1101], ["C", 0.1667, 0.6667, 0.1239], ["C", 0.3333, 0.0, 0.1239], ["C", 0.1667, 0.1667, 0.1239], ["C", 0.3333, 0.5, 0.1239], ["C", 0.5, 0.8333, 0.1239], ["C", 0.5, 0.3333, 0.1239], ["C", 0.6667, 0.6667, 0.1239], ["C", 0.8333, 0.0, 0.1239], ["C", 0.6667, 0.1667, 0.1239], ["C", 0.8333, 0.5, 0.1239], ["C", 0.0, 0.8333, 0.1239], ["C", 0.0, 0.3333, 0.1239], ["Si", 0.1667, 0.6667, 0.1652], ["Si", 0.3333, 0.0, 0.1652], ["Si", 0.1667, 0.1667, 0.1652], ["Si", 0.3333, 0.5, 0.1652], ["Si", 0.5, 0.8333, 0.1652], ["Si", 0.5, 0.3333, 0.1652], ["Si", 0.6667, 0.6667, 0.1652], ["Si", 0.8333, 0.0, 0.1652], ["Si", 0.6667, 0.1667, 0.1652], ["Si", 0.8333, 0.5, 0.1652], ["Si", 0.0, 0.8333, 0.1652], ["Si", 0.0, 0.3333, 0.1652], ["C", 1.0, 0.5, 0.1788], ["C", 0.1667, 0.8333, 0.1788], ["C", 0.0, 0.0, 0.1788], ["C", 0.1667, 0.3333, 0.1788], ["C", 0.3333, 0.6667, 0.1788], ["C", 0.3333, 0.1667, 0.1788], ["C", 0.5, 0.5, 0.1788], ["C", 0.6667, 0.8333, 0.1788], ["C", 0.5, 1.0, 0.1788], ["C", 0.6667, 0.3333, 0.1788], ["C", 0.8333, 0.6667, 0.1788], ["C", 0.8333, 0.1667, 0.1788], ["Si", 1.0, 0.5, 0.2202], ["Si", 0.1667, 0.8333, 0.2202], ["Si", 0.0, 0.0, 0.2202], ["Si", 0.1667, 0.3333, 0.2202], ["Si", 0.3333, 0.6667, 0.2202], ["Si", 0.3333, 0.1667, 0.2202], ["Si", 0.5, 0.5, 0.2202], ["Si", 0.6667, 0.8333, 0.2202], ["Si", 0.5, 1.0, 0.2202], ["Si", 0.6667, 0.3333, 0.2202], ["Si", 0.8333, 0.6667, 0.2202], ["Si", 0.8333, 0.1667, 0.2202], ["C", 0.1667, 0.6667, 0.234], ["C", 0.3333, 0.0, 0.234], ["C", 0.1667, 0.1667, 0.234], ["C", 0.3333, 0.5, 0.234], ["C", 0.5, 0.8333, 0.234], ["C", 0.5, 0.3333, 0.234], ["C", 0.6667, 0.6667, 0.234], ["C", 0.8333, 0.0, 0.234], ["C", 0.6667, 0.1667, 0.234], ["C", 0.8333, 0.5, 0.234], ["C", 0.0, 0.8333, 0.234], ["C", 0.0, 0.3333, 0.234], ["H", 0.1667, 0.6667, 0.2574], ["H", 0.3333, 0.0, 0.2574], ["H", 0.1667, 0.1667, 0.2574], ["H", 0.3333, 0.5, 0.2574], ["H", 0.5, 0.8333, 0.2574], ["H", 0.5, 0.3333, 0.2574], ["H", 0.6667, 0.6667, 0.2574], ["H", 0.8333, 0.0, 0.2574], ["H", 0.6667, 0.1667, 0.2574], ["H", 0.8333, 0.5, 0.2574], ["H", 0.0, 0.8333, 0.2574], ["H", 0.0, 0.3333, 0.2574], ["O", 0.9935, 0.4881, 0.9632], ["Nb", 0.8523, 0.0127, 0.9343], ["O", 0.3697, 0.8687, 0.7418], ["Nb", 0.4398, 0.5549, 0.826], ["O", 0.5928, 0.5531, 0.7413], ["O", 0.5225, 0.526, 0.9649], ["O", 0.8007, 0.6588, 0.6975], ["Nb", 0.4951, 0.3412, 0.6548], ["O", 0.3082, 0.3276, 0.6932], ["O", 0.1977, 0.0221, 0.7393], ["Ti", 0.324, 0.9195, 0.6641], ["O", 0.5591, 0.9383, 0.7873], ["O", 0.9784, 0.9173, 0.6806], ["O", 0.9909, 0.6685, 0.9184], ["O", 0.5171, 0.6836, 0.918], ["O", 0.0456, 0.3996, 0.7369], ["O", 0.8911, 0.1764, 0.9038], ["Nb", 0.5398, 0.392, 0.8818], ["O", 0.5086, 0.506, 0.6346], ["Ti", 0.6634, 0.6924, 0.7122], ["Nb", 0.9818, 0.3472, 0.6628], ["Nb", 0.4811, 0.7843, 0.7596], ["O", 0.9888, 0.0143, 0.6322], ["O", 0.4134, 0.2505, 0.8533], ["O", 0.6478, 0.3397, 0.6348], ["O", 0.0895, 0.2321, 0.7992], ["O", 0.459, 0.4189, 0.8023], ["O", 0.8518, 0.1605, 0.9638], ["Nb", 0.2265, 0.4318, 0.7168], ["O", 0.4537, 0.0216, 0.8294], ["Nb", 0.0392, 0.3508, 0.9329], ["Nb", 0.3533, 0.2098, 0.7182], ["O", 0.6744, 0.835, 0.9648], ["O", 0.3377, 0.0435, 0.6932], ["O", 0.5543, 0.5438, 0.8585], ["Ti", 0.2403, 0.1658, 0.9293], ["Nb", 0.6246, 0.4584, 0.7728], ["O", 0.7052, 0.8678, 0.6858], ["O", 0.9889, 0.8505, 0.8284], ["O", 0.6113, 0.2973, 0.7994], ["O", 0.1688, 0.8352, 0.9646], ["O", 0.8423, 0.1664, 0.6358], ["O", 0.0731, 0.1727, 0.9264], ["O", 0.6594, 0.972, 0.9207], ["O", 0.3719, 0.6804, 0.6338], ["O", 0.6714, 0.8531, 0.6333], ["Ti", 0.9528, 0.7489, 0.6714], ["O", 0.9914, 0.4899, 0.6339], ["O", 0.6928, 0.0832, 0.8587], ["O", 0.1661, 0.4845, 0.6846], ["O", 0.9709, 0.1731, 0.6839], ["O", 0.6452, 0.8201, 0.741], ["Nb", 0.9787, 0.4833, 0.7627], ["O", 0.1908, 0.9975, 0.9122], ["O", 0.1637, 0.4699, 0.909], ["O", 0.069, 0.6963, 0.7513], ["O", 0.153, 0.3443, 0.6347], ["O", 0.7336, 0.6379, 0.7947], ["O", 0.3891, 0.3153, 0.9084], ["O", 0.8148, 0.8371, 0.9183], ["Nb", 0.6545, 0.6577, 0.9361], ["O", 0.4778, 0.2758, 0.7487], ["Ti", 0.1609, 0.8228, 0.9254], ["O", 0.454, 0.6555, 0.7901], ["O", 0.1699, 0.8451, 0.6362], ["O", 0.6721, 0.3239, 0.8748], ["O", 0.1669, 0.3628, 0.9654], ["Ti", 0.1392, 0.1273, 0.7733], ["O", 0.7954, 0.4687, 0.757], ["O", 0.3433, 0.6017, 0.7357], ["O", 0.9717, 0.9849, 0.965], ["O", 0.6963, 0.3623, 0.9632], ["O", 0.3444, 0.1787, 0.6351], ["Nb", 0.8611, 0.8394, 0.8042], ["O", 0.8526, 0.6831, 0.636], ["O", 0.6851, 0.52, 0.914], ["O", 0.4957, 0.9804, 0.9644], ["O", 0.4699, 0.9926, 0.6356], ["O", 0.9649, 0.9626, 0.772], ["O", 0.3567, 0.687, 0.9647], ["O", 0.8685, 0.3817, 0.9148], ["Nb", 0.0593, 0.3754, 0.8149], ["O", 0.1326, 0.5489, 0.7929], ["O", 0.33, 0.8257, 0.9126], ["O", 0.9555, 0.3576, 0.8504], ["Nb", 0.4379, 0.1791, 0.8178], ["O", 0.1313, 0.7717, 0.6906], ["O", 0.8679, 0.373, 0.6857], ["Nb", 0.5863, 0.9382, 0.8289], ["Nb", 0.1979, 0.85, 0.7288], ["O", 0.3217, 0.1681, 0.9643], ["O", 0.5015, 0.6072, 0.6878], ["Nb", 0.4763, 0.8353, 0.9358], ["O", 0.8209, 0.6554, 0.9642], ["O", 0.5347, 0.3173, 0.6921], ["O", 0.7587, 0.9248, 0.8212], ["O", 0.4146, 0.8328, 0.6831], ["O", 0.2675, 0.1058, 0.7956], ["O", 0.4828, 0.7558, 0.843], ["O", 0.2513, 0.4588, 0.8363], ["Nb", 0.8098, 0.2578, 0.878], ["Nb", 0.5185, 0.7591, 0.664], ["O", 0.8943, 0.3271, 0.7905], ["Ti", 0.8814, 0.0116, 0.6639], ["Ti", 0.8442, 0.5062, 0.9391], ["O", 0.2169, 0.265, 0.7432]]}, "structure_after_r2scan": {"lattice_angstrom": [[9.228, 5.328, 0.0], [-9.228, 5.328, 0.0], [0.0, 0.0, 45.739]], "sites_fractional": [["Si", 0.9989, 0.4981, 0.6], ["Si", 0.166, 0.8335, 0.6001], ["Si", 0.9981, 0.0027, 0.5979], ["Si", 0.1624, 0.3346, 0.5998], ["Si", 0.3347, 0.6687, 0.5989], ["Si", 0.3321, 0.172, 0.5988], ["Si", 0.4977, 0.5049, 0.5974], ["Si", 0.6667, 0.8369, 0.597], ["Si", 0.4959, 1.0, 0.5998], ["Si", 0.6629, 0.3391, 0.5996], ["Si", 0.837, 0.6702, 0.5997], ["Si", 0.8329, 0.1697, 0.5996], ["C", 0.1661, 0.6673, 0.5864], ["C", 0.3312, 0.0025, 0.5864], ["C", 0.1658, 0.1689, 0.5855], ["C", 0.3309, 0.5017, 0.5851], ["C", 0.4993, 0.8365, 0.5849], ["C", 0.4981, 0.3371, 0.5848], ["C", 0.6691, 0.6695, 0.5854], ["C", 0.8318, 0.0033, 0.5848], ["C", 0.6634, 0.1693, 0.5874], ["C", 0.833, 0.5017, 0.5863], ["C", 0.0016, 0.8358, 0.5857], ["C", 0.9973, 0.3341, 0.5848], ["Si", 0.1664, 0.6662, 0.5446], ["Si", 0.3325, 0.0002, 0.5445], ["Si", 0.1667, 0.1672, 0.5442], ["Si", 0.3323, 0.5, 0.544], ["Si", 0.4997, 0.834, 0.5439], ["Si", 0.4995, 0.3338, 0.5438], ["Si", 0.6675, 0.6669, 0.544], ["Si", 0.8332, 0.001, 0.5438], ["Si", 0.666, 0.1671, 0.5448], ["Si", 0.8332, 0.4999, 0.5446], ["Si", 0.0006, 0.8335, 0.5443], ["Si", 0.9995, 0.3334, 0.5442], ["C", 0.1667, 0.5, 0.5305], ["C", 0.3333, 0.8333, 0.5305], ["C", 0.1667, 1.0, 0.5305], ["C", 0.3333, 0.3333, 0.5305], ["C", 0.5, 0.6667, 0.5305], ["C", 0.5, 0.1667, 0.5305], ["C", 0.6667, 0.5, 0.5305], ["C", 0.8333, 0.8333, 0.5305], ["C", 0.6667, 1.0, 0.5305], ["C", 0.8333, 0.3333, 0.5305], ["C", 0.0, 0.6667, 0.5305], ["C", 0.0, 0.1667, 0.5305], ["Si", 0.1667, 0.5, 0.489], ["Si", 0.3333, 0.8333, 0.489], ["Si", 0.1667, 1.0, 0.489], ["Si", 0.3333, 0.3333, 0.489], ["Si", 0.5, 0.6667, 0.489], ["Si", 0.5, 0.1667, 0.489], ["Si", 0.6667, 0.5, 0.489], ["Si", 0.8333, 0.8333, 0.489], ["Si", 0.6667, 1.0, 0.489], ["Si", 0.8333, 0.3333, 0.489], ["Si", 0.0, 0.6667, 0.489], ["Si", 0.0, 0.1667, 0.489], ["C", 0.1667, 0.6667, 0.4753], ["C", 0.3333, 0.0, 0.4753], ["C", 0.1667, 0.1667, 0.4753], ["C", 0.3333, 0.5, 0.4753], ["C", 0.5, 0.8333, 0.4753], ["C", 0.5, 0.3333, 0.4753], ["C", 0.6667, 0.6667, 0.4753], ["C", 0.8333, 0.0, 0.4753], ["C", 0.6667, 0.1667, 0.4753], ["C", 0.8333, 0.5, 0.4753], ["C", 0.0, 0.8333, 0.4753], ["C", 0.0, 0.3333, 0.4753], ["Si", 0.1667, 0.6667, 0.434], ["Si", 0.3333, 0.0, 0.434], ["Si", 0.1667, 0.1667, 0.434], ["Si", 0.3333, 0.5, 0.434], ["Si", 0.5, 0.8333, 0.434], ["Si", 0.5, 0.3333, 0.434], ["Si", 0.6667, 0.6667, 0.434], ["Si", 0.8333, 0.0, 0.434], ["Si", 0.6667, 0.1667, 0.434], ["Si", 0.8333, 0.5, 0.434], ["Si", 0.0, 0.8333, 0.434], ["Si", 0.0, 0.3333, 0.434], ["C", 1.0, 0.5, 0.4204], ["C", 0.1667, 0.8333, 0.4204], ["C", 0.0, 0.0, 0.4204], ["C", 0.1667, 0.3333, 0.4204], ["C", 0.3333, 0.6667, 0.4204], ["C", 0.3333, 0.1667, 0.4204], ["C", 0.5, 0.5, 0.4204], ["C", 0.6667, 0.8333, 0.4204], ["C", 0.5, 1.0, 0.4204], ["C", 0.6667, 0.3333, 0.4204], ["C", 0.8333, 0.6667, 0.4204], ["C", 0.8333, 0.1667, 0.4204], ["Si", 1.0, 0.5, 0.379], ["Si", 0.1667, 0.8333, 0.379], ["Si", 0.0, 0.0, 0.379], ["Si", 0.1667, 0.3333, 0.379], ["Si", 0.3333, 0.6667, 0.379], ["Si", 0.3333, 0.1667, 0.379], ["Si", 0.5, 0.5, 0.379], ["Si", 0.6667, 0.8333, 0.379], ["Si", 0.5, 1.0, 0.379], ["Si", 0.6667, 0.3333, 0.379], ["Si", 0.8333, 0.6667, 0.379], ["Si", 0.8333, 0.1667, 0.379], ["C", 0.1667, 0.6667, 0.3652], ["C", 0.3333, 0.0, 0.3652], ["C", 0.1667, 0.1667, 0.3652], ["C", 0.3333, 0.5, 0.3652], ["C", 0.5, 0.8333, 0.3652], ["C", 0.5, 0.3333, 0.3652], ["C", 0.6667, 0.6667, 0.3652], ["C", 0.8333, 0.0, 0.3652], ["C", 0.6667, 0.1667, 0.3652], ["C", 0.8333, 0.5, 0.3652], ["C", 0.0, 0.8333, 0.3652], ["C", 0.0, 0.3333, 0.3652], ["H", 0.1667, 0.6667, 0.3418], ["H", 0.3333, 0.0, 0.3418], ["H", 0.1667, 0.1667, 0.3418], ["H", 0.3333, 0.5, 0.3418], ["H", 0.5, 0.8333, 0.3418], ["H", 0.5, 0.3333, 0.3418], ["H", 0.6667, 0.6667, 0.3418], ["H", 0.8333, 0.0, 0.3418], ["H", 0.6667, 0.1667, 0.3418], ["H", 0.8333, 0.5, 0.3418], ["H", 0.0, 0.8333, 0.3418], ["H", 0.0, 0.3333, 0.3418], ["Si", 0.9995, 0.4947, 0.9999], ["Si", 0.1664, 0.83, 0.0002], ["Si", 0.9955, 0.9941, 0.0007], ["Si", 0.1672, 0.3359, 0.0006], ["Si", 0.3379, 0.6663, 0.0003], ["Si", 0.3314, 0.1639, 1.0], ["Si", 0.5023, 0.5, 0.0004], ["Si", 0.6681, 0.8309, 0.0012], ["Si", 0.4999, 0.9955, 0.9997], ["Si", 0.6701, 0.3334, 0.9987], ["Si", 0.8321, 0.6625, 0.9997], ["Si", 0.8356, 0.1622, 0.9997], ["C", 0.1674, 0.6629, 0.0129], ["C", 0.3336, 0.998, 0.0132], ["C", 0.1648, 0.1651, 0.013], ["C", 0.3358, 0.4993, 0.014], ["C", 0.5022, 0.8322, 0.0145], ["C", 0.5009, 0.3311, 0.0126], ["C", 0.6684, 0.6653, 0.0143], ["C", 0.8323, 0.9973, 0.0147], ["C", 0.6677, 0.1649, 0.0122], ["C", 0.8353, 0.4986, 0.0136], ["C", 0.9998, 0.8295, 0.0135], ["C", 0.9987, 0.3304, 0.0141], ["Si", 0.1665, 0.6657, 0.0547], ["Si", 0.3334, 0.9996, 0.0547], ["Si", 0.1661, 0.1664, 0.0547], ["Si", 0.334, 0.5001, 0.0551], ["Si", 0.5005, 0.8332, 0.0553], ["Si", 0.5003, 0.3329, 0.0545], ["Si", 0.6671, 0.6665, 0.0552], ["Si", 0.8328, 0.9996, 0.0554], ["Si", 0.6669, 0.1664, 0.0543], ["Si", 0.8338, 0.4998, 0.0548], ["Si", 0.9996, 0.8322, 0.0549], ["Si", 0.9993, 0.3327, 0.0551], ["C", 0.1667, 0.5, 0.0687], ["C", 0.3333, 0.8333, 0.0687], ["C", 0.1667, 1.0, 0.0687], ["C", 0.3333, 0.3333, 0.0687], ["C", 0.5, 0.6667, 0.0687], ["C", 0.5, 0.1667, 0.0687], ["C", 0.6667, 0.5, 0.0687], ["C", 0.8333, 0.8333, 0.0687], ["C", 0.6667, 1.0, 0.0687], ["C", 0.8333, 0.3333, 0.0687], ["C", 0.0, 0.6667, 0.0687], ["C", 0.0, 0.1667, 0.0687], ["Si", 0.1667, 0.5, 0.1101], ["Si", 0.3333, 0.8333, 0.1101], ["Si", 0.1667, 1.0, 0.1101], ["Si", 0.3333, 0.3333, 0.1101], ["Si", 0.5, 0.6667, 0.1101], ["Si", 0.5, 0.1667, 0.1101], ["Si", 0.6667, 0.5, 0.1101], ["Si", 0.8333, 0.8333, 0.1101], ["Si", 0.6667, 1.0, 0.1101], ["Si", 0.8333, 0.3333, 0.1101], ["Si", 0.0, 0.6667, 0.1101], ["Si", 0.0, 0.1667, 0.1101], ["C", 0.1667, 0.6667, 0.1239], ["C", 0.3333, 0.0, 0.1239], ["C", 0.1667, 0.1667, 0.1239], ["C", 0.3333, 0.5, 0.1239], ["C", 0.5, 0.8333, 0.1239], ["C", 0.5, 0.3333, 0.1239], ["C", 0.6667, 0.6667, 0.1239], ["C", 0.8333, 0.0, 0.1239], ["C", 0.6667, 0.1667, 0.1239], ["C", 0.8333, 0.5, 0.1239], ["C", 0.0, 0.8333, 0.1239], ["C", 0.0, 0.3333, 0.1239], ["Si", 0.1667, 0.6667, 0.1652], ["Si", 0.3333, 0.0, 0.1652], ["Si", 0.1667, 0.1667, 0.1652], ["Si", 0.3333, 0.5, 0.1652], ["Si", 0.5, 0.8333, 0.1652], ["Si", 0.5, 0.3333, 0.1652], ["Si", 0.6667, 0.6667, 0.1652], ["Si", 0.8333, 0.0, 0.1652], ["Si", 0.6667, 0.1667, 0.1652], ["Si", 0.8333, 0.5, 0.1652], ["Si", 0.0, 0.8333, 0.1652], ["Si", 0.0, 0.3333, 0.1652], ["C", 1.0, 0.5, 0.1788], ["C", 0.1667, 0.8333, 0.1788], ["C", 0.0, 0.0, 0.1788], ["C", 0.1667, 0.3333, 0.1788], ["C", 0.3333, 0.6667, 0.1788], ["C", 0.3333, 0.1667, 0.1788], ["C", 0.5, 0.5, 0.1788], ["C", 0.6667, 0.8333, 0.1788], ["C", 0.5, 1.0, 0.1788], ["C", 0.6667, 0.3333, 0.1788], ["C", 0.8333, 0.6667, 0.1788], ["C", 0.8333, 0.1667, 0.1788], ["Si", 1.0, 0.5, 0.2202], ["Si", 0.1667, 0.8333, 0.2202], ["Si", 0.0, 0.0, 0.2202], ["Si", 0.1667, 0.3333, 0.2202], ["Si", 0.3333, 0.6667, 0.2202], ["Si", 0.3333, 0.1667, 0.2202], ["Si", 0.5, 0.5, 0.2202], ["Si", 0.6667, 0.8333, 0.2202], ["Si", 0.5, 1.0, 0.2202], ["Si", 0.6667, 0.3333, 0.2202], ["Si", 0.8333, 0.6667, 0.2202], ["Si", 0.8333, 0.1667, 0.2202], ["C", 0.1667, 0.6667, 0.234], ["C", 0.3333, 0.0, 0.234], ["C", 0.1667, 0.1667, 0.234], ["C", 0.3333, 0.5, 0.234], ["C", 0.5, 0.8333, 0.234], ["C", 0.5, 0.3333, 0.234], ["C", 0.6667, 0.6667, 0.234], ["C", 0.8333, 0.0, 0.234], ["C", 0.6667, 0.1667, 0.234], ["C", 0.8333, 0.5, 0.234], ["C", 0.0, 0.8333, 0.234], ["C", 0.0, 0.3333, 0.234], ["H", 0.1667, 0.6667, 0.2574], ["H", 0.3333, 0.0, 0.2574], ["H", 0.1667, 0.1667, 0.2574], ["H", 0.3333, 0.5, 0.2574], ["H", 0.5, 0.8333, 0.2574], ["H", 0.5, 0.3333, 0.2574], ["H", 0.6667, 0.6667, 0.2574], ["H", 0.8333, 0.0, 0.2574], ["H", 0.6667, 0.1667, 0.2574], ["H", 0.8333, 0.5, 0.2574], ["H", 0.0, 0.8333, 0.2574], ["H", 0.0, 0.3333, 0.2574], ["O", 0.9883, 0.4778, 0.9631], ["Nb", 0.8516, 0.9992, 0.9355], ["O", 0.3694, 0.7942, 0.7392], ["Nb", 0.4266, 0.4896, 0.8235], ["O", 0.6067, 0.4913, 0.7391], ["O", 0.5196, 0.5177, 0.9647], ["O", 0.8346, 0.6188, 0.6963], ["Nb", 0.4879, 0.3389, 0.6599], ["O", 0.3073, 0.2653, 0.6918], ["O", 0.1992, 0.9487, 0.739], ["Ti", 0.3387, 0.8524, 0.6613], ["O", 0.5517, 0.8632, 0.7861], ["O", 0.0133, 0.8846, 0.6815], ["O", 0.9856, 0.6473, 0.9181], ["O", 0.5188, 0.6774, 0.9183], ["O", 0.041, 0.3216, 0.7369], ["O", 0.8983, 0.1543, 0.9034], ["Nb", 0.5393, 0.3578, 0.8821], ["O", 0.4962, 0.5156, 0.6337], ["Ti", 0.6876, 0.6356, 0.7103], ["Nb", 0.9829, 0.3261, 0.6613], ["Nb", 0.4819, 0.7155, 0.7566], ["O", 0.9846, 0.0011, 0.6331], ["O", 0.412, 0.2044, 0.8531], ["O", 0.64, 0.3554, 0.6354], ["O", 0.0787, 0.1658, 0.7979], ["O", 0.4455, 0.3502, 0.8004], ["O", 0.8522, 0.152, 0.9639], ["Nb", 0.2165, 0.3599, 0.7155], ["O", 0.4493, 0.9657, 0.8284], ["Nb", 0.0398, 0.3393, 0.9333], ["Nb", 0.3507, 0.1365, 0.7165], ["O", 0.6727, 0.8282, 0.9646], ["O", 0.3431, 0.967, 0.6938], ["O", 0.5509, 0.4977, 0.8556], ["Ti", 0.2354, 0.1441, 0.9295], ["Nb", 0.6197, 0.3981, 0.7725], ["O", 0.717, 0.7978, 0.6838], ["O", 0.9693, 0.7802, 0.8299], ["O", 0.6044, 0.2376, 0.7996], ["O", 0.1631, 0.8244, 0.9645], ["O", 0.8362, 0.1749, 0.6353], ["O", 0.0765, 0.1632, 0.9287], ["O", 0.66, 0.9682, 0.9207], ["O", 0.3576, 0.6849, 0.635], ["O", 0.6629, 0.8333, 0.6332], ["Ti", 0.9785, 0.7134, 0.6672], ["O", 0.9939, 0.4876, 0.6359], ["O", 0.6873, 0.0363, 0.858], ["O", 0.1751, 0.439, 0.6852], ["O", 0.9745, 0.1397, 0.6836], ["O", 0.6501, 0.7539, 0.7396], ["Nb", 0.9728, 0.415, 0.76], ["O", 0.1767, 0.9749, 0.912], ["O", 0.1612, 0.4588, 0.909], ["O", 0.0702, 0.6227, 0.7467], ["O", 0.1514, 0.3349, 0.6344], ["O", 0.7161, 0.5747, 0.7952], ["O", 0.3838, 0.2871, 0.9068], ["O", 0.8138, 0.826, 0.9184], ["Nb", 0.6531, 0.6439, 0.9359], ["O", 0.4722, 0.2099, 0.7468], ["Ti", 0.1544, 0.8035, 0.9256], ["O", 0.4383, 0.5843, 0.7878], ["O", 0.1698, 0.8229, 0.6367], ["O", 0.6608, 0.2784, 0.8767], ["O", 0.1678, 0.3623, 0.9656], ["Ti", 0.1317, 0.0608, 0.7728], ["O", 0.7914, 0.4064, 0.7585], ["O", 0.3497, 0.525, 0.7341], ["O", 0.9692, 0.9725, 0.9657], ["O", 0.6922, 0.3513, 0.9632], ["O", 0.3475, 0.1956, 0.6351], ["Nb", 0.8487, 0.777, 0.805], ["O", 0.8566, 0.6788, 0.6357], ["O", 0.676, 0.5003, 0.9128], ["O", 0.4951, 0.975, 0.9643], ["O", 0.4707, 0.9803, 0.6359], ["O", 0.9602, 0.8902, 0.7725], ["O", 0.3579, 0.6819, 0.9649], ["O", 0.8616, 0.3542, 0.9144], ["Nb", 0.04, 0.3058, 0.8136], ["O", 0.1143, 0.4813, 0.7917], ["O", 0.3277, 0.8147, 0.9131], ["O", 0.9391, 0.3017, 0.8487], ["Nb", 0.431, 0.1251, 0.8186], ["O", 0.1411, 0.7076, 0.6868], ["O", 0.8943, 0.3572, 0.6898], ["Nb", 0.5807, 0.8822, 0.8277], ["Nb", 0.2018, 0.7833, 0.7253], ["O", 0.321, 0.159, 0.9642], ["O", 0.5299, 0.5345, 0.685], ["Nb", 0.4769, 0.8289, 0.9364], ["O", 0.8154, 0.6455, 0.9636], ["O", 0.5246, 0.2459, 0.6892], ["O", 0.7585, 0.8753, 0.8218], ["O", 0.4486, 0.7807, 0.6828], ["O", 0.2599, 0.0448, 0.796], ["O", 0.4748, 0.6976, 0.8396], ["O", 0.2385, 0.3947, 0.8339], ["Nb", 0.7971, 0.2089, 0.8779], ["Nb", 0.5304, 0.6957, 0.6606], ["O", 0.8834, 0.253, 0.7878], ["Ti", 0.9049, 0.9673, 0.6686], ["Ti", 0.8395, 0.4823, 0.938], ["O", 0.2061, 0.1842, 0.7404]]}, "definitions": "The barrier for holes is the channel's valence edge less the insulator's, and that for electrons is the insulator's conduction edge less the channel's. By our own rule, the glass's valence edge passes over one filled level for every 20 anions, which in oxides usually puts it 0.2 to 0.7 eV under the highest, and with nitrogen can put it further. Its conduction edge passes over up to as many empty levels that are spread over fewer than ten atoms.", "run_times": ["r²SCAN and HSE06 on the channel's crystal (8 atoms): 8 s on 16 vCPUs (Intel Xeon).", "melt, quench and vibrations of the glass with PET-MAD, 6 runs (104 atoms): 1,770 to 3,631 s each on 4 vCPUs (AMD EPYC).", "r²SCAN relaxation of the glass in the DFT code, 6 runs (104 atoms): 393 to 1,127 s each on 16 vCPUs (AMD EPYC, Intel Xeon).", "levels of the glass in the DFT code, once with HSE06 and twice with dielectric-dependent PBE0, 6 runs (104 atoms): 400 to 1,163 s each on 16 vCPUs (AMD EPYC, Intel Xeon).", "melt and quench of the insulator on the channel with PET-MAD, 10 runs (274 atoms): 1,018 to 2,851 s each on 16 vCPUs (AMD EPYC, Intel Xeon).", "r²SCAN relaxation of the stack in the DFT code, 10 runs (370 atoms): 325 to 964 s each on 16 vCPUs (Intel Xeon)."]}